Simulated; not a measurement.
{"formula": "V3Co5", "space_group": "Cmmm", "property": "a calculation that gave no result", "of": {"calculation": "the spins' linear response", "settings": {"transition": "Curie", "functional": "r2SCAN"}}, "method": {"name": "the spins' linear response, for the crystal as relaxed in r²SCAN", "program": "dft"}, "notes": ["The remaining notes are on the crystal's structure and ground state.", "r²SCAN puts the magnetic metals Cr, Fe and Co too low in energy beside many of their compounds, so one that has been made can seem unstable, most of all where that element is among its competing phases.", "r²SCAN can give a metal moments that are too large, or that the real one lacks, and can choose the wrong order."], "caution": "The crystal's structure or ground state is in some doubt; see the notes after the results.", "structure": {"cell": {"a": 6.183, "b": 7.501, "c": 3.955}, "sites": [["V", "2a", 0, 0, 0], ["V", "4j", 0, 0.2885, 0.5], ["Co", "2b", 0.5, 0, 0], ["Co", "4e", 0.25, 0.25, 0], ["Co", "4h", 0.2091, 0, 0.5]], "relaxed_in": "r²SCAN", "starting_structure": "a calculated one from the Alexandria database"}, "ground_state": {"method": "r²SCAN", "program": "dft", "energy_above_hull_meV_per_atom": 70, "magnetic_order": "ferromagnetic"}, "notes_on_the_results": {"notes": ["The calculation in r²SCAN gave no ordering temperature. The response couldn't be completed, as happens where a moment dies on the finer mesh or the state is unstable, so there are no values.", "The remaining notes are on the crystal's structure and ground state.", "Learned potentials relaxed some other structures of this formula and put them higher, and DFT didn't calculate them, so one may still be lower."]}, "run_times": {"this_calculation": ["r²SCAN single point (8 atoms, 180 k-points, spin-polarised, light settings): 32 s on 4 vCPUs (Intel Xeon).", "r²SCAN single point with exchange couplings, stopped by an error (8 atoms, 1,000 k-points, spin-polarised): 3.6 min on 16 vCPUs (Intel Xeon).", "Together these used 61 vCPU-minutes."]}}